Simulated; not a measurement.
{"formula": "UZr2S6", "space_group": "P-31m", "property": "band gap", "method": {"name": "HSE06, without phonons or spin–orbit coupling", "program": "dft", "known_error": "We have no test on such magnets, and in our tests on four magnetic dioxides of actinides HSE06 missed the measured gap by 0.3 eV on average."}, "notes": ["Whether the gap is direct is judged in the zone of the magnetic cell, which is twice as large as the crystal's primitive cell and folds its bands.", "Spin–orbit coupling, which is left out, splits a partly filled f shell, and may change this gap markedly.", "The remaining notes are on the crystal's structure and ground state.", "A partly filled 5f shell has several states in r²SCAN, and a calculation can end in one that is up to 0.1 eV per atom above the lowest, with another gap and another ranking of the magnetic orders.", "The ground state's moments on uranium are the spins alone, without the orbital moments that spin–orbit coupling brings. The real moments on uranium, and their order, may be quite different, or they may vanish.", "r²SCAN puts the filled 5f levels of uranium too high and the empty ones too low, so the real gap may be much wider than r²SCAN's.", "r²SCAN+rVV10 can choose the wrong magnetic order, or give one to a crystal that really has none."], "caution": "The crystal's structure or ground state is in some doubt; see the notes after the results.", "values": {"band_gap_eV": 1.68, "gap_type": "indirect", "least_direct_gap_eV": 1.74, "band_gap_with_spin_orbit_eV": null}, "structure": {"cell": {"a": 6.59, "c": 5.827}, "sites": [["U", "1a", 0, 0, 0], ["Zr", "2c", "1/3", "2/3", 0], ["S", "6k", 0.3461, 0, 0.2425]], "relaxed_in": "r²SCAN+rVV10", "starting_structure": "a calculated one from the Alexandria database"}, "ground_state": {"method": "r²SCAN+rVV10", "program": "dft", "energy_above_hull_meV_per_atom": 50, "band_gap_eV": 0.29, "band_gap_with_spin_orbit_eV": 0.26, "magnetic_order": "antiferromagnetic"}, "notes_on_the_results": {"notes": ["HSE06 with spin–orbit coupling isn't set up here for magnets. The change that the coupling makes in r²SCAN+rVV10 would leave a gap of 1.65 eV, but what it does to this partly filled shell there needn't hold in HSE06.", "The remaining notes are on the crystal's structure and ground state.", "In its magnetic order, a distortion strains the crystal by up to 0.4% and shifts atoms by up to 0.03 Å, which is averaged out in the structure that is given."]}, "run_times": {"this_property": ["HSE06 single point with band energies, 2 runs (18 atoms, 18 k-points, bands at 5 k-points, spin-polarised): 10 to 13 min each on 16 vCPUs.", "PBEsol+U single point, 2 runs (18 atoms, 12 k-points, spin-polarised): 24 to 64 s each on 4 vCPUs (Intel Xeon).", "PBEsol+U single point (18 atoms, 12 k-points, spin-polarised): 62 s on 16 vCPUs (Intel Xeon).", "PBEsol+U search for the lowest filling of the orbitals (18 atoms, 12 k-points, spin-polarised, light settings): 4.2 min on 4 vCPUs (Intel Xeon).", "Together these used 6.9 vCPU-hours."]}}